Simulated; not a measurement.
{"formula": "Rb2UTe3O12", "space_group": "R-3m", "property": "band gap", "method": {"name": "HSE06, without phonons or spin–orbit coupling", "program": "dft", "known_error": "In our tests HSE06 left no gap in two magnets that are measured to have one of about 1 eV or more."}, "notes": ["The calculation keeps the crystal's symmetry, so it could miss a gap that needs orbitals or charges to order, or atoms to pair.", "The remaining notes are on the crystal's structure and ground state.", "A partly filled 5f shell has several states in r²SCAN, and a calculation can end in one that is up to 0.1 eV per atom above the lowest, with another gap and another ranking of the magnetic orders.", "The ground state's moments on uranium are the spins alone, without the orbital moments that spin–orbit coupling brings. The real moments on uranium, and their order, may be quite different, or they may vanish.", "r²SCAN can give a metal moments that are too large, or that the real one lacks, and can choose the wrong order."], "caution": "The crystal's structure or ground state is in some doubt; see the notes after the results.", "values": {"band_gap_eV": 0.0}, "structure": {"cell": {"a": 7.341, "c": 18.917}, "sites": [["Rb", "6c", 0, 0, 0.3844], ["U", "3a", 0, 0, 0], ["Te", "9d", 0.5, 0, 0.5], ["O", "18h", 0.1305, 0.8695, 0.1841], ["O", "18h", 0.1367, 0.8633, 0.9336]], "relaxed_in": "r²SCAN", "starting_structure": "a calculated one from the Alexandria database"}, "ground_state": {"method": "r²SCAN", "program": "dft", "energy_above_hull_meV_per_atom": 17, "band_gap_eV": 0.0, "band_gap_with_spin_orbit_eV": 0.0, "magnetic_order": "antiferromagnetic", "kind_of_order_is_decided_in_this_method": false}, "notes_on_the_results": {"notes": ["The remaining notes are on the crystal's structure and ground state.", "The magnetic order is undecided, since the lowest states are too close to rank with confidence.", "The ground state's Fermi level lies about 0.8 eV above a gap of about 1.8 eV, with 4 electrons between them for every 36 atoms. r²SCAN puts the filled 5f levels of uranium too high and the empty ones too low, which can close a gap. Such salts are usually insulators, so the real crystal may well have a gap."]}, "run_times": {"this_property": ["HSE06 single point with band energies, 2 runs (36 atoms, 30 k-points, bands at 5 k-points, spin-polarised): 18 to 26 min each on 32 vCPUs (Intel Xeon).", "PBEsol+U single point, 3 runs (36 atoms, 4 k-points, spin-polarised): 21 to 57 s each on 4 vCPUs, summing to 1.9 min.", "PBEsol+U search for the lowest filling of the orbitals (36 atoms, 4 k-points, spin-polarised, light settings): 26 s on 4 vCPUs (Intel Xeon).", "Together these used 24 vCPU-hours."]}}